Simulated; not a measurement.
{"formula": "Ba3AlO5", "space_group": "I4/mcm", "property": "magnetic ground state among collinear orders", "method": {"name": "r²SCAN", "program": "dft", "known_error": "On oxides and halides that come out as metals without a U in our tests, it told rightly whether a magnet has a net moment or is an antiferromagnet in 25 of 44, and gave moments to 32 of 38 that have no magnetic order."}, "notes": ["The moments are spins alone, and a site's is that within a sphere whose radius is about 0.4 of its atom's shortest bond.", "A label such as O1 counts that element's sites, in the structure's order.", "Without a U, r²SCAN can turn an insulating oxide or halide with moments into a metal.", "r²SCAN can give a metal moments that are too large, or that the real one lacks, and can choose the wrong order."], "caution": "Some of these results are doubtful; see the notes after them.", "structure": {"cell": {"a": 7.229, "c": 11.661}, "sites": [["Ba", "4a", 0, 0, 0.25], ["Ba", "8h", 0.177, 0.677, 0], ["Al", "4b", 0, 0.5, 0.25], ["O", "4c", 0, 0, 0], ["O", "16l", 0.1345, 0.6345, 0.3449]], "relaxed_in": "r²SCAN", "starting_structure": "a calculated one from the Alexandria database"}, "values": {"magnetic_order": "ferromagnetic", "kind_of_order_is_decided_in_this_method": true, "net_moment_μB_per_formula_unit": 1.0, "magnetisation_T": 0.076, "site_moments_μB": {"O1": 0.43, "O2": 0.13}, "spin_polarisation_at_fermi_level_percent": -100, "whole_band_gap_of_the_insulating_spin_eV": 5.23, "list_of_orders": [{"order": "parallel spins", "energy_meV_per_magnetic_atom": 0}, {"order": "spins opposed in none of the O1–O1 pairs at 5.11 Å and half at 5.83 Å", "energy_meV_per_magnetic_atom": 19.4}, {"order": "spins opposed in none of the O1–O1 pairs at 5.11 Å and all at 5.83 Å", "energy_meV_per_magnetic_atom": 45}, {"order": "spins opposed in half of the O1–O1 pairs at 5.11 Å and half at 5.83 Å", "energy_meV_per_magnetic_atom": 57}]}, "ground_state": {"method": "r²SCAN", "program": "dft", "energy_above_hull_meV_per_atom": 55}, "notes_on_the_results": {"notes": ["By their coarse meshes of k-points, the list's energies can be several meV off.", "The polarisation is averaged over about 0.1 eV, and is negative since it favours the minority spin.", "This is the lowest state found from nine collinear starts. The list's distances and energies, per magnetic atom, are from rougher runs with fewer k-points, on the structure relaxed from parallel spins. With the two compared states relaxed and with the full k-points, the best other state of short period lies 44 meV per magnetic atom higher. An order that turns over less often, as with two layers up and two down, lies closer to parallel spins, at +16.7 meV per magnetic atom with the full k-points, but isn't counted as the best other state. The list leaves out further states, from +64 up. The atoms that count as magnetic here are 1/5 of the O.", "It is a half-metal, with its gap in the majority spin."]}}